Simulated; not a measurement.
{"formula": "Y4O", "space_group": "Pm-3m", "property": "magnetic moments under pressure", "method": {"name": "r²SCAN, from cells of slightly less and more volume with the shape and atoms relaxed, at 0 K", "program": "dft", "known_error": "In our tests of r²SCAN on three strongly magnetic metals, the net moment's fall with pressure was within 12% of the measured one in two of them, but three times too small in YFe₂, and in 29 crystals whose d ln m/d ln V was 1 or more, another meta-GGA found no magnetic order in half, and typically differed by a factor of two in the rest."}, "notes": ["The remaining notes are on the crystal's structure and ground state.", "r²SCAN can give a metal moments that are too large, or that the real one lacks, and can choose the wrong order."], "caution": "Some of these results are doubtful; see the notes after them.", "values": {"log_moment_slope_with_log_volume": 1.45, "hydrostatic_bulk_modulus_GPa": 57.7}, "structure": {"cell": {"a": 5.001}, "sites": [["Y", "1a", 0, 0, 0], ["Y", "3c", 0, 0.5, 0.5], ["O", "1b", 0.5, 0.5, 0.5]], "relaxed_in": "r²SCAN", "starting_structure": "a calculated one from the Alexandria database"}, "ground_state": {"method": "r²SCAN", "program": "dft", "energy_above_hull_meV_per_atom": 146, "magnetic_order": "antiferromagnetic"}, "notes_on_the_results": {"notes": ["With 2% less and more volume (steps of 0.02 in ln V), and the shape and atoms relaxed, in the same magnetic order, the pressure changes by +1.19 and −1.12 GPa, which is a bulk modulus of 57.7 GPa.", "The integral of the spin density's size, which is 0.57 μB per atom, changes by −3.11% when squeezed and by +2.68% when stretched, so d ln m/d ln V is 1.45.", "Its elastic constants didn't settle whether the structure is mechanically stable, and these results are for it with its symmetry kept.", "The remaining notes are on the crystal's structure and ground state.", "In its magnetic order, a distortion strains the crystal by up to 2.6%, which is averaged out in the structure that is given."]}, "run_times": {"this_property": ["r²SCAN relaxation in a fixed cell, 5 runs (10 atoms, 384 k-points, spin-polarised, 1 step): 24 to 39 s each on 16 vCPUs (Intel Xeon), summing to 2.4 min."]}}